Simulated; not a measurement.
{"formula": "Ca2YPtO6", "space_group": "P2_1/c", "property": "electronic permittivity and Born charges", "method": {"name": "HSE06 perturbation theory, with the ions held, on the structure from r²SCAN, in its magnetic order", "program": "dft", "known_error": "In our tests of HSE06 on 15 magnetic insulators, beside four in which it gave no value or didn't finish, the electronic permittivity was typically 6% from the measured one, and no crystal's mean error was much over 10%, except in two compounds of Eu, whose values were 20 and 51% too high, but no tested crystal had a moment on a 4d or 5d metal."}, "notes": ["HSE06, or a U, can also open a gap in a crystal that is really a metal, and an insulator's response then doesn't apply to it.", "The indices and the reflectance, at normal incidence, hold well below the gap and above the vibrations, and the polarisability is by Clausius and Mossotti's relation. A single permittivity is a mean over directions, and the single index and the reflectance follow from the mean electronic permittivity. The principal indices are listed lowest first, and the birefringence is their spread.", "Tensors have x along a and y in the plane of a and b, and a Born tensor is that of the atom at its site's listed position, with a row for each direction of the field. An element's sites are numbered in the structure's order.", "The structure's stability wasn't tested in HSE06.", "The remaining notes are on the crystal's structure and ground state.", "Without a U, r²SCAN can turn an insulating oxide or halide with moments into a metal.", "The magnetic orders were compared without spin–orbit coupling, which is strong on Pt, and can change which is lowest.", "r²SCAN can give a metal moments that are too large, or that the real one lacks, and can choose the wrong order."], "caution": "Some of these results are doubtful; see the notes after them.", "structure": {"cell": {"a": 5.567, "b": 5.779, "c": 9.673, "beta": 124.43}, "sites": [["Ca", "4e", 0.2682, 0.0579, 0.75], ["Y", "2a", 0, 0, 0], ["Pt", "2d", 0.5, 0, 0.5], ["O", "4e", 0.1556, 0.0437, 0.267], ["O", "4e", 0.2708, 0.6891, 0.0574], ["O", "4e", 0.382, 0.2156, 0.0616]], "relaxed_in": "r²SCAN", "starting_structure": "a calculated one from the Alexandria database"}, "values": {"electronic_permittivity": 6.7, "refractive_index": 2.59, "principal_refractive_indices": [2.381, 2.668, 2.705], "birefringence": 0.324, "reflectance_below_the_gap": 0.196, "electronic_polarisability_Å3_per_formula_unit": 20.1, "electronic_permittivity_tensor": [[5.82, 0, -0.48], [0, 7.12, 0], [-0.48, 0, 7.17]], "born_charges_e": [{"site": "Ca", "mean": 2.41, "tensor": [[2.36, 0.29, -0.17], [-0.71, 2.52, 0.19], [0.12, 0.08, 2.36]]}, {"site": "Y", "mean": 5.12, "tensor": [[5.05, -0.02, 1.05], [1.5, 5.18, 0.31], [-1.04, -0.1, 5.13]]}, {"site": "Pt", "mean": 5.13, "tensor": [[4.45, -1.45, -0.22], [-0.88, 5.52, 0.73], [0.08, 0.02, 5.43]]}, {"site": "O1", "mean": -2.55, "tensor": [[-1.75, 0.06, -0.48], [-0.17, -1.7, -0.13], [-0.49, 0.14, -4.21]]}, {"site": "O2", "mean": -2.38, "tensor": [[-2.86, 1.11, 0.11], [1.01, -2.67, -0.11], [0.45, -0.07, -1.6]]}, {"site": "O3", "mean": -2.61, "tensor": [[-2.5, -1.44, 0.11], [-1.61, -3.5, 0.1], [0.4, 0.52, -1.82]]}]}, "ground_state": {"method": "r²SCAN", "program": "dft", "energy_above_hull_meV_per_atom": 54, "magnetic_order": "ferromagnetic"}, "notes_on_the_results": {"notes": ["The crystal has no gap in r²SCAN, and a separate run found one of 0.66 eV in HSE06. That gap is without spin–orbit coupling, which could narrow or close it.", "Where the gap without exact exchange is narrow or closed, as it is here, HSE06's electronic permittivity can be far off.", "The remaining notes are on the crystal's structure and ground state.", "Spin–orbit coupling takes the ground state's largest spin moment from 0.33 to 0.14 μB."]}, "run_times": {"this_property": ["HSE06 single point (20 atoms, 36 k-points, spin-polarised): 40 s on 16 vCPUs (AMD EPYC).", "HSE06 DFPT permittivity and Born charges with their ground state (20 atoms, 36 k-points, further k-points of its own for the field's response, spin-polarised): 8.5 min on 32 vCPUs (AMD EPYC).", "Together these used 4.7 vCPU-hours."]}}